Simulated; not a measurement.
{"step": "CpH* → (Cp)* + H*", "abbreviations": {"CpH": "cyclopentadiene, C5H6", "Cp": "cyclopentadienyl, C5H5"}, "face": "TaSi₂(10-12)", "about": "Part of a network of reactions for the thermal atomic layer deposition of TaSi2 on itself. The slab was cut from the crystal at rev-vdW-DF2's lattice (a = 4.800, c = 6.586 Å), and is 7.6 Å thick, with its lowest 52% of atoms held and Si outermost. In rev-vdW-DF2 it had the lowest surface energy of 24 endings of 6 low-index faces that aren't polar, each in its smallest cell, at chemical potentials midway between those of the film's equilibria with its two neighbouring solids. In rev-vdW-DF2's tests of this slab with Cl, CO and an adatom, a finer k-mesh than the energies' moved an energy of adsorption by up to 0.009 eV (0.6%), a wider cell (where the site was the same) by 0.01 eV (0.7%), and more held layers by 0.06 eV (3.8%), where the percentages are of those energies' mean size.", "method": "Plane-wave PAW DFT in our DFT code. rev-vdW-DF2 made the structures and vibrations, from starts that learned potentials proposed, and r²SCAN+rVV10, optB88-vdW and RPBE are single points on those structures. optB88-vdW is close kin to rev-vdW-DF2, so their agreement shows little, and RPBE has no dispersion, so it binds large fragments too weakly. A star marks what is adsorbed. Each fragment is alone in its cell on a clean face, where a film that grows is crowded and rough. Energies are electronic, with no zero-point energy unless they say so. The slab is Ta27Si60, with its lowest 45 atoms held, in a cell of 1.53 nm² by 25 Å, with a dipole correction. Its k-mesh is 2×2 shifted for structures and 3×3 shifted for energies, which are extrapolated from a Gaussian smearing of 0.2 eV. Each energy had a search for lower electronic states. rev-vdW-DF2's also tested for a magnet, and the other methods have spin only where it found one. Wavenumbers are with the slab held still, so by the reduced mass the stretch of a bond to one of its atoms is too low, by up to about half where that atom is much the lighter. Reactants and products are each at their lowest found, and apart, from runs that aren't among those timed here. Free molecules and solids were relaxed in rev-vdW-DF2 too, in cells and meshes of their own, and each method has one cutoff for them and the slab. Atoms count as bonded within 1.22 times the sum of their covalent radii plus 0.1 Å, and hollows of different stacking aren't told apart.", "search": "The learned potential PET-MAD began 18 scans and 40 guesses with the bonds half made, and refined the lowest, which it also tried at 24 other places. Another learned potential climbed from 32 copies of the lowest tops. DFT tried 3 of the lowest paths, and a lower one may exist. Moves between sites and conformers are taken to be faster than the step. One calculator jumped between all these structures, which is the likely cause of any warning on its trajectory's energy.", "known_errors": ["Against 15 barriers of small molecules on Ru, Rh, Ir and NiAl, derived from measurements (three are those of functionals that match molecular beams, one of them RPBE), the mean absolute error was 0.41 eV (46% of the mean size) in rev-vdW-DF2, 0.50 (55%) in r²SCAN+rVV10, 0.35 (39%) in optB88-vdW and 0.16 (18%) in RPBE. On average rev-vdW-DF2 put the 7 from the gas 0.56 eV (77%) too low, the 5 splittings on the surface 0.29 eV (31%) too low and the 3 recombinations 0.28 eV (22%) too high. In rev-vdW-DF2, 29 differences between them of over 0.2 eV (0.87 on average) were 58% off, and 86% had the right sign. So rev-vdW-DF2 missed our pass mark (0.2 eV and 25%, with differences under 50% off and 85% right in sign). RPBE met it. Trends between faces are barely tested. No measured case had a halogen, a precursor or a large ligand, or was on Mo or a silicide.", "A random 162 steps were searched again on PET-MAD alone, about three times as hard and from another seed. In rev-vdW-DF2 its top was over 0.1 eV lower (about 14% of a typical barrier) in 24, and that much higher in 11. Only 10 of the lower ones were converged saddles that lead to the products, and those were at most 0.5 eV lower.", "As a test of the program alone, VASP made r²SCAN+rVV10 single points on the same structures for 1099 steps of smaller fragments without spin. Its barriers differed from our DFT code's by a mean 0.004 eV (0.6% of their mean size), and by at most 0.03."], "outcome": "The top is a saddle that was converged on DFT's forces, with a negative curvature along its mode. DFT relaxations from its two sides gave the structures before and after it. Those could stop at 0.05 eV/Å, so either may be a shelf and no true minimum.", "top_above_the_reactants_eV": {"rev-vdW-DF2": 1.1, "r²SCAN+rVV10": 1.18, "optB88-vdW": 1.13, "RPBE": 0.99, "range": "0.19 eV, 17% of their mean size (0.08 eV without RPBE)"}, "top_above_the_free_molecule_eV": {"rev-vdW-DF2": -0.19, "r²SCAN+rVV10": -0.34, "optB88-vdW": -0.11, "RPBE": 0.83, "range": "1.17 eV, 318% of their mean size (0.23 eV without RPBE)", "signs": "differ, but only by RPBE's"}, "reaction_energy_eV": {"rev-vdW-DF2": 0.12, "r²SCAN+rVV10": 0.1, "optB88-vdW": 0.13, "RPBE": 0.08, "range": "0.05 eV, 47% of their mean size (0.03 eV without RPBE)", "signs": "agree"}, "rates": {"about": "By transition-state theory, at kT/h over the highest in free energy of the top and the two sides, with no tunnelling, diffusion or count of equivalent paths. Where two fragments meet, a constant is per site, and is to be multiplied by both coverages. The adsorbate's atoms vibrate harmonically on a rigid slab, with imaginary modes and those under 50 cm⁻¹ raised to that, which understates the entropy of what is loosely bound.", "°C": [200, 300, 400], "forward": {"rev-vdW-DF2_zero_point_change_to_the_top_eV": -0.16, "rev-vdW-DF2_prefactor_over_the_top_at_300_°C_per_s": "4.0e+13", "log10_rate_constant_per_s": {"rev-vdW-DF2": [3.5, 5.3, 6.6], "r²SCAN+rVV10": [2.6, 4.6, 6.1], "optB88-vdW": [3.2, 5.1, 6.5], "RPBE": [4.7, 6.3, 7.5], "range": [2.1, 1.7, 1.4], "range_without_RPBE": [0.9, 0.7, 0.5]}}, "backward": {"rev-vdW-DF2_zero_point_change_to_the_top_eV": -0.03, "rev-vdW-DF2_prefactor_over_the_top_at_300_°C_per_s": "5.5e+12", "log10_rate_constant_per_s": {"rev-vdW-DF2": [2.6, 4.4, 5.7], "r²SCAN+rVV10": [1.5, 3.5, 4.9], "optB88-vdW": [2.4, 4.2, 5.5], "RPBE": [3.4, 5.0, 6.2], "range": [1.9, 1.5, 1.3], "range_without_RPBE": [1.1, 0.9, 0.8]}}, "from_the_gas": {"about": "Of an ideal gas that is trapped at every collision, and then either leaves or takes this step, on 15 sites a nm².", "collisions_per_site_and_s_at_10_Pa": [9900.0, 9000.0, 8300.0], "log10_chance_per_collision": {"rev-vdW-DF2": [-1.8, -2.2, -2.5], "r²SCAN+rVV10": [-0.5, -1.0, -1.4], "optB88-vdW": [-2.7, -2.9, -3.1], "RPBE": [-12.7, -11.2, -10.1], "range": [12.2, 10.2, 8.7], "range_without_RPBE": [2.2, 1.9, 1.7]}}}, "in_rev-vdW-DF2": {"apart": {"CpH*": "C to 1 Ta (×2); C to 1 Si (×2)", "(Cp)*": "C to 1 Ta (×2); C to 1 Si", "H*": "H to 1 Si and 1 Ta"}, "along_the_path": {"before": {"eV_against_the_top_on_the_structures_mesh": -0.03, "parting_C7–H9_Å": 1.22, "bonded": "C to 1 Si; C to 1 Ta; H to 1 Ta; C to 1 Si and 1 Ta"}, "top": {"eV_against_the_top_on_the_structures_mesh": 0.0, "parting_C7–H9_Å": 1.43, "bonded": "C to 1 Si; C to 1 Ta; H to 1 Ta; C to 1 Si and 1 Ta"}, "after": {"eV_against_the_top_on_the_structures_mesh": -0.43, "parting_C7–H9_Å": 2.71, "bonded": "C to 1 Si; H to 1 Si and 1 Ta"}}, "at_the_top": {"bonds_to_the_slab_Å": {"C1–Si(s)": [2.0], "C7–Ta(s)": [2.69], "H9–Ta(s)": [1.96], "C10–Si(s)": [2.34], "C10–Ta(s)": [2.63]}, "own_bonds_Å": {"C1–C3": 1.46, "C3–C5": 1.36, "C5–C7": 1.47, "C1–C10": 1.49, "C7–C10": 1.46}, "bader_charge_e": -0.74, "bader_charges_e": {"C1": -0.47, "C3": -0.02, "C5": -0.03, "C7": -0.09, "C10": -0.24}, "work_function_eV": {"clean": 4.94, "with_it": 4.35}, "d_band_centre_of_the_bonded_atoms_when_clean_eV": 0.62, "largest_move_of_a_slab_atom_Å": 0.19, "wavenumbers_cm-1": "746i 75 104 155 179 249 297 493 575 693 746 776 788 805 854 902 934 972 1013 1041 1090 1148 1223 1254 1276 1353 1446 1521 3026 3068 3112 3118 3130", "structure_Å": "C1 0.00 0.00 2.01; H2 0.89 0.48 2.42; C3 -1.32 0.24 2.60; H4 -1.67 1.22 2.91; C5 -2.05 -0.90 2.61; H6 -3.09 -1.00 2.93; C7 -1.27 -2.01 2.03; H8 -1.31 -3.01 2.46; H9 -2.10 -2.45 0.96; C10 0.03 -1.45 1.68; H11 0.95 -2.02 1.72; Si(s) -0.06 0.21 0.03; Ta(s) -0.95 -2.27 -0.62"}}, "notes": ["No barrier was sought between the gas and its adsorbed state."], "run_times": ["a search for a fragment's poses with the learned potential PET-MAD (98 atoms): 521 s on 16 vCPUs (AMD EPYC).", "a search for a step's saddles with the learned potential PET-MAD (98 atoms): 789 s on 16 vCPUs (AMD EPYC).", "rev-vdW-DF2 search for a saddle and its ends in our DFT code, with the learned potential PET-MAD choosing the steps (98 atoms): 816 s on 16 vCPUs (AMD EPYC).", "rev-vdW-DF2 relaxation of a slab in our DFT code (87 atoms): 36 s on 16 vCPUs (AMD EPYC).", "rev-vdW-DF2 single point on a slab in our DFT code, with a search for lower electronic states, 3 runs (87 to 98 atoms): 24 to 1,216 s each on 16 vCPUs (AMD EPYC, Intel Xeon).", "r²SCAN+rVV10 single point on a slab in our DFT code, with a search for lower electronic states, 2 runs (87 to 98 atoms): 135 to 159 s each on 16 vCPUs (AMD EPYC).", "optB88-vdW single point on a slab in our DFT code, with a search for lower electronic states, 2 runs (87 to 98 atoms): 43 to 73 s each on 16 vCPUs (AMD EPYC).", "RPBE single point on a slab in our DFT code, with a search for lower electronic states, 2 runs (87 to 98 atoms): 48 to 91 s each on 16 vCPUs (AMD EPYC, Intel Xeon).", "searches for saddles and their ends with a learned potential, and not DFT (98 atoms): 21 s on one shared H100.", "rev-vdW-DF2 force constants of an adsorbate by finite differences in our DFT code, 2 runs (98 atoms): 890 to 2,440 s each on 16 vCPUs (AMD EPYC, Intel Xeon)."]}